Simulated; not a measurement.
{"formula": "SmRuAsO", "space_group": "P4/nmm", "property": "Mössbauer parameters", "of": {"nucleus": "99Ru"}, "method": {"name": "r²SCAN", "program": "our DFT code", "known_error": "In our tests its isomer shifts missed 11 measured ones by 0.06 mm/s on average, of a range of 1.9."}, "notes": ["The parameters are for atoms at rest. Velocities are for the γ ray of 89.4 keV. The coupling is eQVzz, for the excited level's tabulated quadrupole moment Q of +231 mb (Stone, IAEA, INDC(NDS)-0833, 2021).", "The isomer shift is against Ru metal, from the density at the nucleus by a straight line that is fitted to the measured shifts of 11 sites. Four of those are complex ions, which we calculated in salts of our own choice. We haven't compared this nucleus's calculated couplings with measured ones. Any hyperfine field from the 4f moments of Sm is left out.", "The remaining notes are on the crystal's structure and ground state.", "Sm is calculated as trivalent, with its 4f electrons held in the core, so their moment and levels are left out. Its PAW file is pslibrary's, regenerated with an added f projector that was set by agreement with VASP."], "values": {"sites": {"Ru": {"isomer_shift_mm_per_s": -0.48, "quadrupole_coupling_mm_per_s": 0.35, "Vzz_1e21_V_per_m2": 4.51, "asymmetry": 0, "Vzz_axis": "along c"}}}, "structure": {"origin_choice": 2, "cell": {"a": 4.062, "c": 8.245}, "sites": [["Sm", "2c", 0.25, 0.25, 0.3654], ["Ru", "2a", 0.75, 0.25, 0], ["As", "2c", 0.25, 0.25, 0.8412], ["O", "2b", 0.75, 0.25, 0.5]], "relaxed_in": "r²SCAN", "starting_structure": "a calculated one from the Materials Project"}, "ground_state": {"method": "r²SCAN", "program": "our DFT code", "energy_above_hull_meV_per_atom": 0, "magnetic_order_without_4f_moments": "none"}, "notes_on_the_results": {"notes": ["By Löwdin's projections, Ru's d orbitals hold 7.52 electrons, and dxy + dx²−y² − (dxz + dyz)/2 − dz² is −0.24, with z along the axis of Vzz. These counts move charge from anions to cations, so they compare only between sites with like neighbours, and to about 0.03 electron. A positive imbalance makes Vzz more positive, but uneven p orbitals, which aren't counted, often outweigh it."]}, "run_times": {"this_property": ["Our DFT code, r²SCAN single point with electric field gradients (8 atoms, 2,744 k-points): 13 s on 16 vCPUs (AMD EPYC).", "Our DFT code, r²SCAN single point with electric field gradients (8 atoms, 1,352 k-points): 21 s on 4 vCPUs (AMD EPYC).", "Our DFT code, r²SCAN single point (8 atoms, 648 k-points): 17 s on 4 vCPUs (AMD EPYC).", "Together these used 6.0 vCPU-minutes."]}}